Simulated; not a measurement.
{"formula": "MnNi4Ga", "space_group": "C2/m", "property": "altermagnetism and spin splitting", "method": {"name": "r²SCAN", "program": "dft", "known_error": "Its classing of a given order agreed with a second analysis for all 137 antiferromagnets in our tests, so it is as sure as the calculated order and structure."}, "notes": ["The remaining notes are on the crystal's structure and ground state.", "r²SCAN can give a metal moments that are too large, or that the real one lacks, and can choose the wrong order."], "structure": {"cell": {"a": 8.069, "b": 3.451, "c": 5.166, "beta": 108.55}, "sites": [["Mn", "2a", 0, 0, 0], ["Ni", "4i", 0.3321, 0, 0.1656], ["Ni", "4i", 0.3344, 0, 0.6651], ["Ga", "2c", 0, 0, 0.5]], "relaxed_in": "r²SCAN", "starting_structure": "a calculated one from the Alexandria database"}, "values": {"is_altermagnet": false, "largest_spin_moment_within_a_sphere_μB": 3.49}, "ground_state": {"method": "r²SCAN", "program": "dft", "energy_above_hull_meV_per_atom": 71, "magnetic_order": "antiferromagnetic"}, "notes_on_the_results": {"notes": ["In the calculated order, spins are parallel out to 3.45 Å, and opposed in all of the Mn–Mn pairs at 4.39 Å and in none at 5.17 Å. The real crystal's pattern can be another.", "It isn't an altermagnet, since a translation takes one spin's atoms to the other's, which makes the two spins' bands the same at every k-point. None of the orders that were searched is one."]}}